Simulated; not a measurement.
{"formula": "Pr2WC2", "space_group": "P4_2/mnm", "property": "Bader charges", "method": {"name": "r²SCAN, with Bader's analysis of the density", "program": "our DFT code", "known_error": "In our tests on ten compounds of lanthanides with 4f in the core, our DFT code's charge on the lanthanide was 0.03 to 0.08 e higher than VASP's, and no other element's differed by more."}, "notes": ["Sites are numbered by element in the order of the structure's list, and are given only where an element's atoms differ by 0.05 e or more.", "A Bader charge is not an oxidation state: in a salt it's usually smaller, and in an alloy it also counts how the atoms share the space.", "Our own script averages the atoms' charges, and gives any maximum of the density on a bond between two like atoms of a non-metal or metalloid to those atoms.", "Electrons between the atoms, as in an electride, count as an atom's unless the density has a maximum there.", "The values leave out spin–orbit coupling.", "The remaining notes are on the crystal's structure and ground state.", "Pr is calculated as trivalent, with its 4f electrons held in the core, so their moment and levels are left out. Its PAW file is pslibrary's, regenerated with an added f projector that was set by agreement with VASP.", "The ground state's values with spin–orbit coupling are our DFT code's without it, plus the changes that VASP finds in r²SCAN, since our DFT code can't add it with our PAW files that hold 4f electrons in the core."], "values": {"mean_charges_e": {"Pr": 1.3, "W": 0.9, "C": -1.75}, "charges_of_unlike_sites_e": {"C1": -1.81, "C2": -1.7}, "mean_basin_volumes_Å3": {"Pr": 21.2, "W": 18.5, "C": 14.4}}, "structure": {"cell": {"a": 5.835, "c": 10.541}, "sites": [["Pr", "8j", 0.1956, 0.1956, 0.3433], ["W", "4f", 0.177, 0.177, 0], ["C", "4c", 0, 0.5, 0], ["C", "4e", 0, 0, 0.1389]], "relaxed_in": "r²SCAN", "starting_structure": "a calculated one from the Materials Project"}, "ground_state": {"method": "r²SCAN", "program": "our DFT code", "energy_above_hull_meV_per_atom": 0, "magnetic_order_without_4f_moments": "none"}, "run_times": {"this_property": ["Our DFT code, r²SCAN single point with Bader charges (20 atoms, 294 k-points): 22 s on 16 vCPUs (AMD EPYC)."]}}